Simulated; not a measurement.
{"material": "amorphous SiO₂/largely crystalline HfO₂ with an oxide layer of 50% B and 50% Sc", "family": "dipole layers between amorphous silica and largely crystalline hafnia", "design": {"dopant": "B", "codopant": "Sc", "share": 50}, "added_cations_1e14_per_cm2": {"B": 3.63, "Sc": 3.63}, "method": "Learned potentials made this structure. NEP89 quenched the two films, and PET-MAD relaxed them, and then, with every mass set to 25 u, melted the middle of the stack at 5000 K, held it at 3200 K for 4.5 ps, cooled it to 1400 K in 9 ps and then to 100 K, and relaxed it. r²SCAN at 500 eV (PAW, Γ point, dipole correction) then relaxed it for up to 12 steps, towards 0.12 eV/Å. Atoms tagged 0 stayed where the potentials put them, and those tagged 2 moved as one body. The undoped stacks' and crystalline oxides' values were calculated beforehand in the DFT code, with the same PAW files. A threshold shift is the vacuum step of a blank, which is the same stack with a layer of HfO₂, less this stack's.", "check_against_measurements": "This method missed its check: for six elements, differences between mean shifts were 0.32 V off, where 0.25 was allowed and predicting no change gives 0.44. That supports a large change's direction, and not its size. The other quantities are unchecked. No measured shift was compared for B. Measured with Sc alone, in other stacks: −0.05 V for a whole film of its oxide, with fixed charge taken out (Adachi et al., ECS Transactions 11(4), 157, 2007).", "limits": "There is no silicon channel, gate metal or fixed charge, and the layer was put at the interface by hand. The potentials have no explicit long-range electrostatics. PET-MAD's energies favour large dipoles more than r²SCAN's do, so it probably exaggerates differences between layers. The slab's free faces can set its gap. The melt's height is fixed by an assumed volume for each oxide, which the added thickness mostly repeats.", "note": "This is one small glass. Its step scatters from glass to glass by 0.6 to 1.2 V, depending on the layer, so only the mean of many is a prediction. A state's shares are as the DFT code divides it among the atoms, and another division would give other shares.", "zero_of_the_shifts": "The blank only adds HfO₂ to HfO₂, which should shift nothing, yet its vacuum step lies 0.26 ± 0.05 V from that of the stack with no layer, for an unknown cause. So the zero of these shifts is unsure by about that much, and those from the blank were mostly more negative than the measured ones. This layer's mean shift is negative from the blank and positive from the stack with no layer, so the calculation doesn't show which way it moves a threshold.", "threshold_shift_of_all_cells_V": {"mean": -0.208, "standard_error": 0.075, "cells": 126, "mean_from_the_stack_with_no_layer": 0.061}, "r2SCAN": {"vacuum_step_hafnia_less_silica_eV": -2.177, "slab_gap_eV": 3.951, "highest_filled_state_shares": {"O": 0.91, "Si": 0.02, "Hf": 0.0, "B": 0.02, "Sc": 0.05}, "lowest_empty_state_shares": {"O": 0.4, "Si": 0.0, "Hf": 0.59, "B": 0.0, "Sc": 0.0}, "threshold_shift_V": 0.497, "largest_force_left_eV_per_angstrom": 0.106, "dopants": {"B": {"effective_coordination_number": 2.93, "oxygen_bond_angstrom": 1.37, "share_of_its_oxygens_on_Si": 0.27, "share_of_its_oxygens_on_Hf": 0.45}, "Sc": {"effective_coordination_number": 4.98, "oxygen_bond_angstrom": 2.103, "share_of_its_oxygens_on_Si": 0.3, "share_of_its_oxygens_on_Hf": 0.55}}, "Si_O_Si_bridges": 44, "oxygens_on_one_Si": 8, "O_O_bonds": 0}, "structure_from_the_learned_potentials": {"cell_angstrom": [10.5, 10.5, 29.0], "elements": "O O Si O O Si O Si Si O O O Si O O O O O O O O O O Si O O O O O Si Si O Si Si O O O O Si O O O O Si Si O Si Si Si O O Si Si O Si O O O Si O O O Si O Si O O Si O O O Si O O Hf O O O Hf O Hf O O O O O O Hf O O Hf O O O O O Hf O Hf O Hf O Hf O Hf Hf O Hf Hf Hf O Hf O O Hf O O Hf O Hf O Hf O O O O O O O O Hf Hf O Hf O O O O Hf O Hf O O O O O B O O O O Sc B Sc B O Sc O O O Sc O B O", "tags": "10111001000001111011110001100110010111100010001010000010110100100001101012122121121112211211112112221122221222212121212211221221111211122221121211111111111111111111", "positions_angstrom": [[6.456, 6.764, 10.913], [4.267, 9.809, 8.904], [2.791, 1.571, 11.748], [0.096, 3.861, 13.863], [1.315, 2.09, 12.216], [1.011, 0.326, 6.856], [6.202, 9.382, 6.983], [8.702, 9.797, 12.356], [4.406, 6.244, 7.325], [1.91, 1.123, 5.755], [3.037, 5.492, 7.716], [6.726, 3.792, 5.296], [10.164, 8.204, 6.744], [1.122, 6.445, 10.09], [9.937, 8.898, 12.887], [0.875, 9.541, 15.041], [9.171, 2.42, 12.128], [7.624, 4.59, 7.714], [2.381, 9.163, 10.532], [6.196, 6.969, 13.53], [3.83, 2.805, 12.026], [2.796, 1.206, 10.159], [8.337, 10.475, 7.974], [10.288, 6.881, 9.285], [7.386, 8.302, 9.022], [1.947, 3.996, 9.468], [7.618, 8.798, 11.704], [5.408, 3.419, 7.577], [9.9, 5.67, 8.279], [3.049, 9.069, 12.018], [5.397, 6.872, 12.123], [10.489, 1.35, 7.562], [3.357, 1.663, 6.282], [1.365, 4.943, 10.64], [8.288, 2.269, 6.642], [0.011, 4.242, 11.168], [2.261, 4.937, 11.972], [0.457, 7.063, 14.71], [7.665, 7.731, 10.498], [9.252, 4.658, 5.792], [2.946, 2.609, 7.563], [0.332, 9.541, 6.131], [4.41, 8.177, 12.001], [2.288, 4.052, 7.891], [7.985, 3.82, 6.324], [8.599, 2.178, 9.278], [8.522, 1.62, 10.811], [4.647, 9.438, 7.363], [2.798, 10.263, 9.42], [0.233, 6.815, 6.109], [1.908, 10.267, 8.081], [6.268, 4.406, 8.567], [8.918, 1.454, 7.88], [4.84, 5.424, 5.959], [3.642, 4.345, 12.586], [10.433, 8.205, 8.358], [2.02, 8.31, 12.986], [6.379, 3.878, 10.083], [7.622, 9.087, 7.637], [9.125, 7.038, 10.398], [4.16, 0.255, 6.51], [5.475, 5.844, 8.534], [0.105, 3.19, 12.414], [4.175, 7.852, 7.116], [10.364, 5.351, 6.747], [8.543, 8.26, 6.584], [1.026, 4.237, 6.89], [0.657, 8.469, 13.852], [3.564, 4.31, 14.182], [4.233, 2.712, 5.366], [9.163, 0.157, 11.004], [5.255, 3.833, 5.981], [3.252, 0.156, 12.482], [6.666, 0.764, 23.644], [7.621, 0.156, 16.749], [6.669, 4.263, 23.654], [1.415, 0.761, 23.645], [9.012, 4.837, 16.214], [2.71, 9.504, 23.276], [1.887, 3.999, 16.391], [7.416, 6.056, 19.752], [9.436, 2.511, 21.885], [7.697, 3.762, 19.047], [7.959, 8.102, 19.696], [8.019, 0.251, 13.445], [9.108, 7.763, 23.697], [6.714, 6.01, 21.692], [3.728, 3.648, 16.03], [4.667, 5.45, 12.052], [6.711, 9.513, 21.687], [0.776, 6.061, 19.238], [6.799, 1.86, 17.598], [0.208, 7.79, 20.091], [1.108, 9.433, 18.278], [6.715, 2.52, 21.69], [2.532, 1.408, 19.197], [9.583, 9.304, 19.164], [1.463, 6.007, 21.692], [2.713, 2.507, 23.278], [6.667, 7.764, 23.646], [6.227, 9.383, 19.472], [9.152, 5.961, 18.854], [7.962, 9.51, 23.271], [4.183, 9.506, 21.885], [0.049, 0.761, 22.171], [7.963, 2.509, 23.275], [8.401, 1.766, 15.713], [7.963, 6.01, 23.278], [2.712, 6.005, 23.28], [0.048, 7.76, 22.172], [3.856, 7.757, 23.702], [2.368, 10.023, 19.635], [3.861, 4.256, 23.704], [8.036, 0.022, 18.792], [5.297, 7.758, 22.175], [4.692, 3.739, 17.913], [4.185, 6.008, 21.892], [6.007, 2.692, 19.259], [1.415, 7.757, 23.648], [0.052, 4.261, 22.175], [10.172, 2.421, 17.896], [8.582, 6.697, 16.98], [9.107, 0.758, 23.696], [9.434, 9.511, 21.879], [5.91, 0.247, 15.514], [3.855, 0.752, 23.698], [1.465, 2.517, 21.691], [0.102, 0.56, 20.065], [0.41, 4.235, 20.017], [5.486, 4.577, 20.074], [4.597, 5.728, 18.586], [5.302, 4.26, 22.179], [2.75, 6.081, 19.009], [0.829, 2.344, 19.458], [6.694, 6.194, 17.91], [4.188, 2.51, 21.891], [1.461, 9.508, 21.688], [9.111, 4.258, 23.698], [5.297, 0.758, 22.172], [5.573, 0.81, 20.038], [8.52, 3.151, 17.237], [1.418, 4.26, 23.653], [5.073, 7.852, 15.414], [9.435, 6.01, 21.888], [6.72, 3.645, 12.514], [9.245, 8.744, 17.197], [6.282, 7.372, 14.803], [3.088, 8.061, 16.474], [5.724, 2.578, 14.924], [6.232, 9.285, 17.471], [6.941, 1.795, 11.16], [0.504, 5.047, 15.38], [4.058, 7.172, 16.076], [7.447, 2.149, 13.716], [5.236, 1.467, 15.493], [4.03, 9.528, 18.724], [4.429, 9.721, 16.694], [5.465, 7.469, 19.952], [4.005, 1.478, 16.133], [4.178, 5.872, 16.494], [0.984, 8.327, 16.536], [0.416, 6.473, 17.242], [6.613, 3.195, 11.269], [7.432, 7.358, 15.492]]}, "structure_after_r2SCAN": {"cell_angstrom": [10.5, 10.5, 29.0], "elements": "O O Si O O Si O Si Si O O O Si O O O O O O O O O O Si O O O O O Si Si O Si Si O O O O Si O O O O Si Si O Si Si Si O O Si Si O Si O O O Si O O O Si O Si O O Si O O O Si O O Hf O O O Hf O Hf O O O O O O Hf O O Hf O O O O O Hf O Hf O Hf O Hf O Hf Hf O Hf Hf Hf O Hf O O Hf O O Hf O Hf O Hf O O O O O O O O Hf Hf O Hf O O O O Hf O Hf O O O O O B O O O O Sc B Sc B O Sc O O O Sc O B O", "tags": "10111001000001111011110001100110010111100010001010000010110100100001101012122121121112211211112112221122221222212121212211221221111211122221121211111111111111111111", "positions_angstrom": [[6.449, 6.692, 10.871], [4.267, 9.809, 8.904], [2.741, 1.522, 11.765], [0.08, 3.864, 13.819], [1.254, 2.034, 12.203], [1.011, 0.326, 6.856], [6.202, 9.382, 6.983], [8.629, 9.758, 12.308], [4.406, 6.244, 7.325], [1.91, 1.123, 5.755], [3.037, 5.492, 7.716], [6.726, 3.792, 5.296], [10.164, 8.204, 6.744], [1.104, 6.424, 10.099], [9.916, 8.871, 12.702], [0.831, 9.623, 14.808], [9.124, 2.378, 12.131], [7.624, 4.59, 7.714], [2.369, 9.13, 10.486], [6.113, 6.807, 13.481], [3.764, 2.758, 12.099], [2.784, 1.186, 10.174], [8.337, 10.475, 7.974], [10.288, 6.881, 9.285], [7.386, 8.302, 9.022], [1.928, 3.971, 9.457], [7.533, 8.747, 11.697], [5.408, 3.419, 7.577], [9.9, 5.67, 8.279], [3.039, 9.01, 11.963], [5.354, 6.784, 12.047], [10.489, 1.35, 7.562], [3.357, 1.663, 6.282], [1.295, 4.901, 10.605], [8.288, 2.269, 6.642], [-0.054, 4.176, 11.114], [2.163, 4.878, 11.945], [0.348, 7.131, 14.599], [7.641, 7.691, 10.482], [9.252, 4.658, 5.792], [2.946, 2.609, 7.563], [0.332, 9.541, 6.131], [4.4, 8.119, 11.944], [2.288, 4.052, 7.891], [7.985, 3.82, 6.324], [8.599, 2.178, 9.278], [8.472, 1.613, 10.799], [4.647, 9.438, 7.363], [2.799, 10.257, 9.41], [0.233, 6.815, 6.109], [1.908, 10.267, 8.081], [6.268, 4.406, 8.567], [8.918, 1.454, 7.88], [4.84, 5.424, 5.959], [3.553, 4.333, 12.546], [10.433, 8.205, 8.358], [2.002, 8.221, 12.897], [6.366, 3.862, 10.066], [7.622, 9.087, 7.637], [9.113, 7.026, 10.391], [4.16, 0.255, 6.51], [5.475, 5.844, 8.534], [0.059, 3.156, 12.39], [4.175, 7.852, 7.116], [10.364, 5.351, 6.747], [8.543, 8.26, 6.584], [1.026, 4.237, 6.89], [0.613, 8.479, 13.69], [3.406, 4.448, 14.132], [4.233, 2.712, 5.366], [9.045, 0.13, 10.961], [5.255, 3.833, 5.981], [3.208, 0.092, 12.472], [6.594, 0.979, 23.402], [7.6, 0.265, 16.496], [6.598, 4.478, 23.412], [1.343, 0.977, 23.403], [8.975, 5.006, 16.039], [2.639, 9.719, 23.034], [1.811, 4.1, 16.412], [7.369, 6.255, 19.514], [9.365, 2.726, 21.643], [7.633, 3.976, 18.813], [7.905, 8.311, 19.492], [7.987, 0.172, 13.457], [9.036, 7.978, 23.455], [6.643, 6.225, 21.45], [3.644, 3.746, 15.946], [4.586, 5.385, 11.928], [6.639, 9.728, 21.445], [0.732, 6.262, 19.049], [6.743, 2.018, 17.398], [0.157, 8.006, 19.862], [1.07, 9.639, 18.065], [6.644, 2.735, 21.448], [2.485, 1.606, 18.978], [9.539, 9.521, 18.948], [1.391, 6.223, 21.45], [2.641, 2.722, 23.036], [6.595, 7.98, 23.404], [6.187, 9.589, 19.23], [9.109, 6.187, 18.649], [7.891, 9.725, 23.029], [4.111, 9.721, 21.643], [-0.023, 0.976, 21.929], [7.892, 2.724, 23.033], [8.308, 1.931, 15.485], [7.892, 6.225, 23.036], [2.64, 6.22, 23.038], [-0.024, 7.975, 21.93], [3.785, 7.972, 23.461], [2.335, 10.226, 19.412], [3.789, 4.471, 23.462], [7.978, 0.201, 18.556], [5.226, 7.973, 21.933], [4.64, 3.929, 17.746], [4.114, 6.223, 21.65], [5.954, 2.887, 19.038], [1.343, 7.972, 23.406], [-0.02, 4.476, 21.933], [10.041, 2.54, 17.672], [8.558, 6.878, 16.749], [9.036, 0.973, 23.454], [9.363, 9.727, 21.637], [5.865, 0.454, 15.271], [3.784, 0.967, 23.456], [1.394, 2.732, 21.449], [0.031, 0.79, 19.829], [0.35, 4.426, 19.781], [5.435, 4.795, 19.857], [4.549, 5.958, 18.388], [5.23, 4.475, 21.937], [2.71, 6.325, 18.826], [0.773, 2.551, 19.178], [6.66, 6.412, 17.669], [4.116, 2.725, 21.649], [1.39, 9.724, 21.447], [9.039, 4.474, 23.456], [5.225, 0.973, 21.931], [5.51, 1.0, 19.809], [8.416, 3.313, 17.008], [1.347, 4.475, 23.411], [5.046, 8.001, 15.213], [9.364, 6.226, 21.646], [6.696, 3.692, 12.488], [9.198, 8.956, 16.977], [6.242, 7.459, 14.645], [3.043, 8.234, 16.242], [5.588, 2.794, 14.85], [6.179, 9.481, 17.23], [6.894, 1.801, 11.183], [0.481, 5.132, 15.268], [4.01, 7.336, 15.86], [7.308, 2.107, 13.619], [5.147, 1.643, 15.364], [3.974, 9.719, 18.481], [4.378, 9.888, 16.451], [5.397, 7.668, 19.702], [3.92, 1.566, 16.019], [4.116, 6.049, 16.313], [0.951, 8.494, 16.359], [0.387, 6.653, 17.072], [6.588, 3.218, 11.256], [7.418, 7.61, 15.275]]}, "run_times": ["melt and quench of 2 cells with the learned potential PET-MAD, 64 runs (164 atoms): 2,344 to 6,112 s each on 4 vCPUs (AMD EPYC, Intel Xeon).", "r²SCAN relaxation, 128 runs (164 atoms): 100 to 1,274 s each on 16 vCPUs (AMD EPYC, Intel Xeon).", "HSE06 single point, 4 runs (164 atoms): 484 to 896 s each on 16 vCPUs (AMD EPYC, Intel Xeon)."]}